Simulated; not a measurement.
{"material": "amorphous SiO₂/largely crystalline HfO₂ with an oxide layer of Th, at 3.6×10¹⁴ cations/cm²", "family": "thinner and thicker dipole layers between amorphous silica and largely crystalline hafnia", "design": {"dopant": "Th", "codopant": null, "share": 50, "cations": 4}, "added_cations_1e14_per_cm2": {"Th": 3.63}, "method": "Learned potentials made this structure. NEP89 quenched the two films, and PET-MAD relaxed them, and then, with every mass set to 25 u, melted the middle of the stack at 5000 K, held it at 3200 K for 4.5 ps, cooled it to 1400 K in 9 ps and then to 100 K, and relaxed it. r²SCAN at 500 eV (PAW, Γ point, dipole correction) then relaxed it for up to 12 steps, towards 0.12 eV/Å. Atoms tagged 0 stayed where the potentials put them, and those tagged 2 moved as one body. The undoped stacks' and crystalline oxides' values were calculated beforehand in the DFT code, with the same PAW files. A threshold shift is the vacuum step of a blank, which is the same stack with a layer of HfO₂, less this stack's. The blank's layer has as many cations as this one. What HSE06 adds to the blank is taken from a blank with eight. No cell was tested for whether bonds still join the silica to the hafnia.", "check_against_measurements": "At this dose the method failed its check. With La, Al and Y, mean shifts from the blank were 0.165 V off, where predicting no shift gives 0.166, though the three came out in the measured order. From the stack with no layer, which wasn't the check's zero, they were 0.05 V off. The measured values were interpolated or scaled from other doses, and the other elements and quantities are unchecked at this one. No measured shift was compared for Th.", "limits": "There is no silicon channel, gate metal or fixed charge, and the layer was put at the interface by hand. The potentials have no explicit long-range electrostatics. PET-MAD's energies favour large dipoles more than r²SCAN's do, so it probably exaggerates differences between layers. The slab's free faces can set its gap. The melt's height is fixed by an assumed volume for each oxide, which the added thickness mostly repeats.", "note": "This is one small glass. Its step scatters from glass to glass by 0.6 to 1.2 V, depending on the layer, so only the mean of many is a prediction. A state's shares are as the DFT code divides it among the atoms, and another division would give other shares.", "zero_of_the_shifts": "The blank only adds HfO₂ to HfO₂, which should shift nothing, yet its vacuum step lies 0.21 ± 0.05 V from that of the stack with no layer, for an unknown cause. So the zero of these shifts is unsure by about that much, and those from the blank were mostly more negative than the measured ones.", "threshold_shift_of_all_cells_V": {"mean": -0.391, "standard_error": 0.071, "cells": 128, "mean_from_the_stack_with_no_layer": -0.178}, "r2SCAN": {"vacuum_step_hafnia_less_silica_eV": -1.025, "slab_gap_eV": 3.93, "highest_filled_state_shares": {"O": 0.95, "Si": 0.0, "Hf": 0.05, "Th": 0.01}, "lowest_empty_state_shares": {"O": 0.42, "Si": 0.0, "Hf": 0.55, "Th": 0.03}, "threshold_shift_V": -0.895, "largest_force_left_eV_per_angstrom": 0.21, "dopants": {"Th": {"effective_coordination_number": 4.98, "oxygen_bond_angstrom": 2.292, "share_of_its_oxygens_on_Si": 0.38, "share_of_its_oxygens_on_Hf": 0.56}}, "Si_O_Si_bridges": 42, "oxygens_on_one_Si": 11, "O_O_bonds": 0}, "structure_from_the_learned_potentials": {"cell_angstrom": [10.5, 10.5, 28.0], "elements": "O O O O O O O O Si O Si O O O Si O Si O O Si O Si O O Si Si Si O O O Si O O O Si O Si O O O Si O O O O O O O O Si Si Si Si O Si O O O O Si O O Si O Si O Si O O O Si Si Hf O O Hf Hf O O O O Hf O O O O O Hf O Hf O O O O Hf O O Hf O Hf O Hf O O O O O O Hf O O O O Hf Hf Hf O Hf O O Hf O O O Hf O Hf O O O Hf Hf O O Hf O Hf O O O Hf O Hf O Th O Th O O O O O O O Th Th", "tags": "001010101101101100101000000111100101010101101000101000101111001110101011212122221212212111121121211212122211222212112122112122122122112111121211111111111111", "positions_angstrom": [[5.346, 7.885, 5.454], [6.791, 5.822, 5.855], [9.803, 6.777, 13.623], [0.037, 2.566, 6.67], [6.479, 6.798, 11.697], [3.437, 4.273, 8.089], [8.314, 5.054, 12.176], [1.665, 0.792, 5.702], [2.971, 8.546, 13.024], [5.021, 1.724, 7.88], [1.586, 2.216, 6.464], [7.238, 5.025, 9.816], [2.439, 7.558, 11.841], [2.336, 8.826, 7.201], [6.076, 0.836, 8.532], [1.579, 3.386, 9.934], [7.77, 0.373, 6.303], [4.191, 5.452, 5.831], [5.634, 4.316, 11.742], [1.474, 7.513, 7.677], [10.277, 6.118, 17.588], [8.383, 5.905, 6.124], [7.542, 0.557, 7.899], [5.347, 9.317, 7.651], [9.937, 8.491, 5.914], [5.214, 8.133, 8.765], [2.143, 9.734, 5.84], [8.206, 2.731, 13.919], [7.112, 9.324, 11.857], [4.074, 8.115, 9.87], [9.012, 2.035, 12.635], [5.153, 6.782, 7.85], [8.458, 3.424, 7.99], [9.847, 0.883, 13.399], [2.932, 2.97, 8.904], [2.271, 8.127, 14.434], [5.375, 6.476, 6.253], [3.25, 1.061, 15.258], [8.534, 5.994, 7.75], [4.55, 8.422, 13.31], [9.028, 3.075, 6.492], [5.272, 0.899, 12.476], [9.889, 4.7, 9.628], [8.937, 9.77, 6.004], [0.406, 5.346, 11.72], [9.098, 7.178, 5.378], [3.725, 9.862, 5.399], [1.899, 6.135, 6.897], [6.06, 0.372, 10.051], [8.52, 4.809, 8.86], [7.376, 7.979, 10.949], [2.922, 4.879, 6.658], [5.168, 9.394, 6.022], [10.449, 7.977, 7.369], [2.164, 8.075, 16.024], [0.84, 8.941, 5.135], [6.708, 8.169, 9.491], [10.049, 2.864, 11.659], [7.827, 1.389, 11.706], [0.311, 4.001, 10.748], [6.382, 10.398, 5.589], [2.355, 1.893, 7.851], [2.923, 7.052, 10.401], [4.005, 2.906, 10.153], [6.538, 0.41, 11.616], [8.192, 1.866, 5.795], [4.067, 4.155, 11.251], [2.261, 3.598, 5.867], [1.765, 7.175, 9.254], [8.988, 4.465, 5.64], [9.554, 6.167, 12.167], [6.902, 5.221, 11.389], [4.002, 2.483, 22.439], [0.344, 0.207, 16.521], [2.713, 4.236, 22.809], [8.596, 6.153, 18.79], [1.336, 4.234, 21.34], [0.214, 9.485, 21.043], [7.994, 5.978, 20.849], [7.988, 9.48, 20.848], [3.243, 3.631, 12.522], [3.999, 9.483, 22.44], [6.762, 7.596, 19.162], [5.467, 5.984, 21.042], [5.153, 7.733, 22.861], [7.366, 10.429, 16.945], [2.74, 9.483, 20.857], [7.633, 3.969, 15.421], [1.526, 7.929, 19.129], [5.118, 3.261, 18.096], [5.971, 3.01, 16.356], [7.958, 7.732, 22.801], [2.594, 6.663, 16.656], [5.261, 9.752, 18.31], [1.336, 7.736, 21.341], [5.445, 8.026, 16.184], [2.708, 0.733, 22.811], [3.419, 9.367, 18.907], [4.076, 7.478, 18.948], [4.004, 5.983, 22.437], [6.913, 0.996, 19.274], [6.588, 4.234, 21.334], [9.106, 8.199, 18.5], [10.399, 7.736, 22.865], [5.155, 4.233, 22.862], [2.71, 7.736, 22.813], [7.364, 5.867, 17.271], [1.491, 4.513, 19.023], [9.247, 9.483, 22.432], [2.744, 5.987, 20.856], [0.217, 2.485, 21.043], [5.463, 9.485, 21.044], [1.708, 0.16, 18.933], [9.249, 2.484, 22.433], [9.666, 6.832, 15.63], [0.224, 9.401, 18.165], [5.15, 0.734, 22.864], [8.686, 2.182, 18.811], [7.957, 0.736, 22.797], [10.397, 0.734, 22.861], [2.511, 6.123, 18.601], [8.444, 8.349, 15.421], [7.96, 4.236, 22.81], [0.553, 8.212, 16.321], [6.58, 0.735, 21.332], [7.991, 2.492, 20.849], [7.478, 9.598, 18.732], [0.22, 5.986, 21.048], [10.402, 4.232, 22.863], [3.857, 1.633, 17.858], [1.334, 0.734, 21.339], [9.249, 5.982, 22.435], [8.583, 2.498, 16.777], [6.54, 3.965, 19.225], [6.583, 7.735, 21.331], [9.301, 0.197, 18.807], [5.562, 6.769, 17.7], [2.504, 10.033, 12.609], [6.663, 10.23, 14.555], [2.742, 2.481, 20.857], [0.132, 4.061, 17.373], [5.464, 2.485, 21.044], [1.862, 1.491, 17.144], [9.172, 4.2, 18.907], [3.222, 1.495, 13.125], [3.563, 5.569, 10.6], [5.174, 0.124, 16.221], [1.618, 3.235, 16.312], [4.311, 5.093, 17.941], [9.48, 4.765, 15.66], [2.888, 9.304, 16.879], [0.256, 2.247, 18.272], [6.909, 5.672, 14.652], [8.904, 7.381, 11.15], [6.518, 7.864, 14.169], [8.831, 0.372, 15.33]]}, "structure_after_r2SCAN": {"cell_angstrom": [10.5, 10.5, 28.0], "elements": "O O O O O O O O Si O Si O O O Si O Si O O Si O Si O O Si Si Si O O O Si O O O Si O Si O O O Si O O O O O O O O Si Si Si Si O Si O O O O Si O O Si O Si O Si O O O Si Si Hf O O Hf Hf O O O O Hf O O O O O Hf O Hf O O O O Hf O O Hf O Hf O Hf O O O O O O Hf O O O O Hf Hf Hf O Hf O O Hf O O O Hf O Hf O O O Hf Hf O O Hf O Hf O O O Hf O Hf O Th O Th O O O O O O O Th Th", "tags": "001010101101101100101000000111100101010101101000101000101111001110101011212122221212212111121121211212122211222212112122112122122122112111121211111111111111", "positions_angstrom": [[5.346, 7.885, 5.454], [6.791, 5.822, 5.855], [9.766, 6.802, 13.601], [0.037, 2.566, 6.67], [6.494, 6.79, 11.661], [3.437, 4.273, 8.089], [8.325, 5.042, 12.168], [1.665, 0.792, 5.702], [3.048, 8.571, 12.903], [5.021, 1.713, 7.853], [1.586, 2.216, 6.464], [7.241, 4.995, 9.81], [2.451, 7.514, 11.813], [2.336, 8.826, 7.201], [6.058, 0.81, 8.51], [1.592, 3.412, 9.894], [7.77, 0.373, 6.303], [4.191, 5.452, 5.831], [5.649, 4.307, 11.724], [1.474, 7.513, 7.677], [10.596, 6.151, 17.465], [8.383, 5.905, 6.124], [7.542, 0.557, 7.899], [5.347, 9.317, 7.651], [9.937, 8.491, 5.914], [5.214, 8.133, 8.765], [2.143, 9.734, 5.84], [8.366, 2.633, 13.79], [7.135, 9.318, 11.79], [4.064, 8.143, 9.852], [9.083, 1.948, 12.461], [5.153, 6.782, 7.85], [8.458, 3.424, 7.99], [9.955, 0.762, 13.116], [2.932, 2.97, 8.904], [2.248, 8.337, 14.289], [5.375, 6.476, 6.253], [3.423, 1.102, 15.111], [8.534, 5.994, 7.75], [4.603, 8.355, 13.24], [9.028, 3.075, 6.492], [5.322, 0.945, 12.444], [9.922, 4.753, 9.572], [8.937, 9.77, 6.004], [0.408, 5.337, 11.705], [9.098, 7.178, 5.378], [3.725, 9.862, 5.399], [1.899, 6.135, 6.897], [6.01, 0.322, 10.019], [8.52, 4.809, 8.86], [7.396, 7.963, 10.906], [2.922, 4.879, 6.658], [5.168, 9.394, 6.022], [10.449, 7.977, 7.369], [2.198, 8.154, 15.869], [0.84, 8.941, 5.135], [6.718, 8.146, 9.454], [10.059, 2.851, 11.517], [7.848, 1.368, 11.563], [0.324, 4.032, 10.693], [6.382, 10.398, 5.589], [2.355, 1.893, 7.851], [2.937, 7.048, 10.367], [3.999, 2.892, 10.16], [6.548, 0.395, 11.567], [8.192, 1.866, 5.795], [4.086, 4.181, 11.222], [2.261, 3.598, 5.867], [1.763, 7.171, 9.244], [8.988, 4.465, 5.64], [9.561, 6.167, 12.163], [6.919, 5.211, 11.379], [4.238, 2.634, 22.256], [0.561, 0.312, 16.345], [2.949, 4.387, 22.626], [8.936, 6.251, 18.7], [1.572, 4.386, 21.156], [0.45, 9.636, 20.859], [8.23, 6.129, 20.665], [8.224, 9.631, 20.664], [3.238, 3.711, 12.491], [4.234, 9.634, 22.256], [6.987, 7.72, 19.018], [5.703, 6.135, 20.858], [5.388, 7.884, 22.677], [7.633, 10.552, 16.774], [2.976, 9.634, 20.673], [7.868, 3.892, 15.257], [1.755, 8.031, 18.976], [5.329, 3.336, 18.015], [6.207, 2.943, 16.298], [8.194, 7.883, 22.617], [2.653, 6.723, 16.424], [5.472, 9.882, 18.096], [1.571, 7.887, 21.157], [5.647, 7.927, 16.152], [2.943, 0.884, 22.627], [3.646, 9.419, 18.701], [4.305, 7.522, 18.7], [4.24, 6.134, 22.254], [7.129, 1.153, 19.081], [6.823, 4.386, 21.151], [9.352, 8.3, 18.355], [10.635, 7.887, 22.681], [5.39, 4.385, 22.678], [2.946, 7.887, 22.629], [7.891, 6.227, 17.028], [1.733, 4.588, 18.893], [9.483, 9.634, 22.248], [2.98, 6.138, 20.672], [0.452, 2.637, 20.86], [5.699, 9.636, 20.861], [1.951, 0.269, 18.764], [9.485, 2.635, 22.249], [9.638, 6.829, 15.665], [0.467, 9.513, 18.016], [5.386, 0.886, 22.68], [8.988, 2.256, 18.666], [8.193, 0.887, 22.613], [10.633, 0.885, 22.677], [2.687, 6.2, 18.365], [8.531, 8.426, 15.228], [8.196, 4.388, 22.626], [0.586, 8.292, 16.191], [6.816, 0.886, 21.148], [8.227, 2.643, 20.665], [7.689, 9.709, 18.553], [0.455, 6.137, 20.864], [10.637, 4.384, 22.679], [4.067, 1.758, 17.702], [1.57, 0.886, 21.155], [9.484, 6.133, 22.251], [8.856, 2.658, 16.688], [6.702, 4.393, 18.991], [6.819, 7.886, 21.147], [9.533, 0.282, 18.659], [5.861, 6.695, 17.641], [2.694, 10.046, 12.348], [6.799, 10.232, 14.417], [2.978, 2.632, 20.674], [0.318, 4.093, 17.166], [5.7, 2.636, 20.86], [2.087, 1.576, 16.966], [9.417, 4.29, 18.783], [3.229, 1.531, 12.975], [3.62, 5.581, 10.524], [5.44, 0.387, 16.059], [1.798, 3.302, 16.103], [4.467, 5.107, 17.7], [9.672, 4.782, 15.479], [2.961, 9.339, 16.748], [0.524, 2.327, 18.129], [7.002, 5.582, 14.641], [8.912, 7.354, 11.11], [6.562, 7.804, 14.14], [9.08, 0.179, 15.111]]}, "run_times": ["melt and quench of 2 cells with the learned potential PET-MAD, 64 runs (156 atoms): 2,173 to 4,870 s each on 4 vCPUs (AMD EPYC, Intel Xeon).", "r²SCAN relaxation, 128 runs (156 atoms): 116 to 802 s each on 16 vCPUs (AMD EPYC, Intel Xeon).", "HSE06 single point, 4 runs (156 atoms): 356 to 681 s each on 16 vCPUs (AMD EPYC, Intel Xeon)."]}